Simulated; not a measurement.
{"formula": "LaY2Mg3RhIr2", "space_group": "Amm2", "property": "Mössbauer parameters", "of": {"nucleus": "193Ir"}, "method": {"name": "r²SCAN", "program": "dft", "known_error": "These runs use's own PAW data, which differ from the ground state's."}, "notes": ["Spin–orbit coupling is left out, which can move the gradients at and beside Ir. In our tests it moved some heavy elements' by next to nothing, and Bi's in Bi₂Se₃ by over half."], "values": {"sites": {"Ir": {"isomer_shift_mm_per_s": 2.3, "quadrupole_splitting_mm_per_s": 2.59, "Vzz_1e21_V_per_m2": 15.3, "asymmetry": 0.78, "Vzz_axis": "along a"}}}, "structure": {"cell": {"a": 4.088, "b": 12.667, "c": 7.343}, "sites": [["La", "2a", 0, 0, 0], ["Y", "4d", 0, 0.2063, 0.3755], ["Mg", "2b", 0.5, 0, 0.3458], ["Mg", "4e", 0.5, 0.1233, 0.6988], ["Rh", "2a", 0, 0, 0.5775], ["Ir", "4e", 0.5, 0.1698, 0.0799]], "relaxed_in": "r²SCAN", "starting_structure": "a calculated one from the Open Quantum Materials Database"}, "ground_state": {"method": "r²SCAN", "program": "dft", "energy_above_hull_meV_per_atom": 13, "magnetic_order": "none"}, "notes_on_the_results": {"notes": ["The parameters are for atoms at rest. Velocities are for the γ ray of 73 keV. The splitting has the sign of eQVzz, for the ground level's tabulated quadrupole moment Q of +751 mb (Stone, IAEA, INDC(NDS)-0833, 2021).", "By Löwdin's projections in the DFT code, Ir's d orbitals hold 8.37 electrons, and dxy + dx²−y² − (dxz + dyz)/2 − dz² is +0.03, with z along the axis of Vzz. These counts move charge from anions to cations, so they compare only between sites with like neighbours, and to about 0.03 electron. A positive imbalance makes Vzz more positive, but uneven p orbitals, which aren't counted, often outweigh it.", "The isomer shift is against Ir metal, from the density at the nucleus by a straight line that is fitted to the measured shifts of 7 sites. So few sites make the known error itself unsure, and five of them are complex ions, which we calculated in salts of our own choice."]}, "run_times": {"this_property": ["r²SCAN single point with electric field gradients (9 atoms, 2,112 k-points): 6.2 min on 4 vCPUs (Intel Xeon).", "r²SCAN single point with electric field gradients on a coarser k-mesh as a check (9 atoms, 960 k-points): 1.7 min on 4 vCPUs (Intel Xeon).", "r²SCAN single point (9 atoms, 448 k-points): 39 s on 4 vCPUs (AMD EPYC).", "Together these used 34 vCPU-minutes."]}}